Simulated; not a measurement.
{"formula": "Ba7Fe7F34", "space_group": "C2/m", "property": "relaxed structure and formation energy", "method": {"name": "r²SCAN+U (U = 2.5 eV on Fe)", "program": "dft", "known_error": "On oxides and halides with a U in our tests, it missed measured formation enthalpies by 0.03 eV per atom and volumes by 1% on average. Its competing phases and elements may have used any of our builds. Put on one zero, their energies agreed within 0.13 meV per atom in nine of ten, but about one magnetic run in fifty ended in another state."}, "notes": ["A learned potential took the relaxation's first steps, and DFT finished it. No distortion of lower symmetry was looked for, except any that an order of spins or orbitals brings, so the crystal may be unstable against one.", "The hull is built from a list of measured and predicted phases of these elements, in the same method. Most of those were relaxed by a learned potential and then loosely by DFT, which in a few left the potential's cell as it was.", "The energies of the metals with a U, and of O₂, F₂ and Cl₂, each have a shift that is fitted to measured formation enthalpies.", "In our tests on fluorides of Cr and Co, the method favoured the metal's higher valence by about 0.2 eV per metal atom, which bears on the energy above the hull.", "A label such as Ba1 counts that element's sites, in the structure's order.", "The formation energy is relative to bcc Ba, Fe's fitted energy and F₂'s fitted energy.", "Our list of phases has no other structure of this formula, so none was compared.", "The relaxed crystal is itself among the listed phases, one from the Materials Project.", "In our tests on five chlorides and bromides, the gap in r²SCAN with a U was up to 1.5 eV too narrow. We have tested no fluoride, whose gap may be several eV too narrow.", "r²SCAN+U can choose the wrong magnetic order, or give one to a crystal that really has none."], "caution": "Some of these results are doubtful; see the notes after them.", "structure": {"cell": {"a": 17.067, "b": 11.383, "c": 7.692, "beta": 101.89}, "sites": [["Ba", "2a", 0, 0, 0], ["Ba", "4i", 0.2641, 0, 0.1312], ["Ba", "8j", 0.1412, 0.2989, 0.2975], ["Fe", "2d", 0, 0.5, 0.5], ["Fe", "4i", 0.1745, 0, 0.5413], ["Fe", "8j", 0.1098, 0.243, 0.7993], ["F", "4i", 0.1133, 0, 0.3025], ["F", "4i", 0.2533, 0, 0.7624], ["F", "4i", 0.4359, 0, 0.6829], ["F", "8j", -0.0004, 0.2053, 0.2026], ["F", "8j", 0.085, 0.3621, 0.6117], ["F", "8j", 0.1087, 0.1233, 0.6111], ["F", "8j", 0.1198, 0.3688, 0.9677], ["F", "8j", 0.134, 0.1304, 0.9958], ["F", "8j", 0.2217, 0.2602, 0.8045], ["F", "8j", 0.2392, 0.1182, 0.4552]], "relaxed_in": "r²SCAN+U (U = 2.5 eV on Fe)", "before_relaxation": {"source": "a calculated one from the Materials Project", "space_group": "C2/m", "cell": {"a": 17.292, "b": 11.557, "c": 7.929, "beta": 102.4}, "sites": [["Ba", "2a", 0, 0, 0], ["Ba", "4i", 0.2616, 0, 0.1153], ["Ba", "8j", 0.1446, 0.305, 0.2997], ["Fe", "2d", 0, 0.5, 0.5], ["Fe", "4i", 0.1652, 0, 0.5397], ["Fe", "8j", 0.1075, 0.2449, 0.7997], ["F", "4i", 0.1023, 0, 0.3075], ["F", "4i", 0.2463, 0, 0.7558], ["F", "4i", 0.4292, 0, 0.6769], ["F", "8j", 0.0018, 0.2174, 0.1961], ["F", "8j", 0.0833, 0.366, 0.6163], ["F", "8j", 0.1016, 0.1224, 0.6189], ["F", "8j", 0.1236, 0.3676, 0.9716], ["F", "8j", 0.1318, 0.1298, 0.9886], ["F", "8j", 0.2191, 0.2629, 0.7997], ["F", "8j", 0.2297, 0.1185, 0.4567]]}}, "values": {"formation_energy_eV_per_atom": -3.365, "energy_above_hull_meV_per_atom": 0, "band_gap_eV": 1.07, "gap_is_direct": true, "least_direct_gap_eV": 1.07, "density_g_per_cm3": 4.54, "volume_Å3_per_atom": 15.23, "magnetic_order": "ferrimagnetic", "kind_of_order_is_decided_in_this_method": false, "net_moment_μB_per_formula_unit": 6.0, "dimensions_of_bonding": 3, "is_polar": false, "nearest_neighbours_Å": {"Fe–F": 1.91, "Ba–F": 2.6}, "neighbours": {"Ba1": "10 F (2 at 2.70, 4 at 2.73 and 4 at 2.81 Å)", "Ba2": "12 F at 2.70 to 3.30 Å [BaF₁₂ anticuboctahedron; 2 more F at 3.86 Å]", "Ba3": "10 F at 2.60 to 3.27 Å [1 more F at 3.44 Å]", "Fe1": "6 F (2 at 1.95 and 4 at 2.19 Å, the nearest two 180° apart) [FeF₆ octahedron, uneven bonds, angles 82 to 98°]", "Fe2 and Fe3": "6 F at 1.91 to 1.99 Å [FeF₆ octahedron, angles 85 to 97°]", "F1": "1 Fe at 1.92 Å and 2 Ba at 2.70 and 3.12 Å", "F2, F8 and F10": "1 Fe at 1.94 to 1.96 Å and 3 Ba at 2.66 to 3.01 Å", "F3, F4, F7 and F9": "1 Fe at 1.91 to 1.95 Å and 2 Ba at 2.60 to 2.81 Å", "F5": "2 Fe at 1.96 and 2.19 Å (144° apart) and 2 Ba at 2.87 and 3.30 Å", "F6": "2 Fe at 1.94 and 1.99 Å (141° apart) and 1 Ba at 3.27 Å"}, "shortest_distances_of_other_pairs_Å": {"Ba–Fe": 3.61, "Fe–Fe": 3.7}, "lowest_mixture_of_other_formulas": [{"formula": "BaFeF5", "space_group": "P2_1/c", "share_of_atoms": 0.875, "formation_energy_eV_per_atom": -3.359, "structure_is_from": "the Materials Project"}, {"formula": "BaFeF4", "space_group": "Cmc2_1", "share_of_atoms": 0.125, "formation_energy_eV_per_atom": -3.376, "structure_is_from": "the Materials Project"}], "energy_above_that_mixture_meV_per_atom": -4}, "notes_on_the_results": {"notes": ["Through its 10 F, Ba1 shares faces with 2 Ba, edges with 4 Ba and 4 Fe, and corners with 2 Fe. Through its 12 F, Ba2 shares faces with 3 Ba and 3 Fe, edges with 4 Ba and 1 Fe, and corners with 3 Fe. Through its 10 F, Ba3 shares a face with 1 Ba, edges with 5 Ba and 5 Fe, and corners with 2 Fe. Through its 6 F, Fe1 shares edges with 6 Ba, and corners with 4 Fe (Fe–F–Fe 144°). Through its 6 F, Fe2 shares a face with 1 Ba, edges with 4 Ba, and corners with 2 Ba and 2 Fe (Fe–F–Fe 141°). Through its 6 F, Fe3 shares a face with 1 Ba, edges with 3 Ba, and corners with 3 Ba and 2 Fe (Fe–F–Fe 141 to 144°).", "The magnetic order is undecided, since the lowest states are too close to rank with confidence.", "Occupations of the d shells' natural orbitals, out of 1 for each spin, with U = 2.5 eV on Fe: Fe1, majority 1.00 × 3, 0.99 × 2 and minority 1.00, 0.10, 0.05, 0.03 × 2; Fe2, majority 0.99 × 5 and minority 0.21, 0.20, 0.08 × 2, 0.07; Fe3, majority 0.99 × 5 and minority 0.21, 0.20, 0.08 × 2, 0.07.", "The electrons with a U may settle in several states, and this is the lowest that a search found in this cell.", "The band gap is direct, at the zone-boundary point k = (1, 0, 0). Both edges of the gap belong to the majority spin. The valence bands are as high at the zone-boundary point k = (0.5, 0.5, 0), to within 0.01 eV. Here k is in the reciprocal axes of the conventional cell."]}, "run_times": {"relaxation_and_ground_state": ["The learned potential PET-OMat, first guess at the structure, which DFT may not use (48 atoms): 12 s on 4 vCPUs (AMD EPYC).", "r²SCAN+U single point, 47 runs: from 12 s (48 atoms, 9 k-points, spin-polarised, light settings) to 84 s (48 atoms, 30 k-points, spin-polarised, light settings) on 16 vCPUs (AMD EPYC), summing to 37 min.", "r²SCAN+U search for the lowest filling of the orbitals (48 atoms, 6 k-points, spin-polarised, light settings): 2.8 min on 16 vCPUs (AMD EPYC).", "r²SCAN+U search for the lowest filling of the orbitals (48 atoms, 6 k-points, spin-polarised, light settings): 2.0 min on 4 vCPUs (AMD EPYC).", "r²SCAN+U relaxation, 4 runs (spin-polarised): from 41 s (48 atoms, 12 k-points, 6 steps) to 69 s (96 atoms, 6 k-points, 6 steps) on 16 vCPUs (AMD EPYC), summing to 3.3 min.", "r²SCAN+U single point with band energies, 2 runs (48 atoms, 60 k-points, spin-polarised): 79 s (bands at 40 k-points) and 83 s (bands at 45 k-points) on 16 vCPUs (AMD EPYC).", "Together these used 12 vCPU-hours."]}}